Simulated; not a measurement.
{"formula": "Sn(PF6)F", "space_group": "P1", "property": "point defect", "of": {"defect": "Cl on F's site", "site": ["F", "1a", 0.5396, 0.9243, 0.868]}, "method": {"name": "HSE06 supercell at one k-point, with the atoms held where r²SCAN+rVV10 left them after a search in PBEsol, and corrected for its size", "program": "VASP 6.6.1, with our DFT code for the band gap and the permittivities, and pydefect 0.10.1 for the correction", "known_error": "This sort of defect wasn't checked systematically, but donors' levels deeper than 0.1 eV were 0.3 eV from measured ones on average, and anion vacancies' 0.5 eV; it binds localised holes less deeply than our study in r²SCAN, by up to 2 eV in the widest gaps."}, "notes": ["An electron that might trap itself beside it wasn't sought. Only the nearest neighbours are listed, so longer bonds may be left out.", "The remaining notes are on the crystal's structure and ground state.", "The gap of a halide in r²SCAN+rVV10 is typically 25 to 35% too narrow, by our tests."], "caution": "Some of these results are doubtful; see the notes after them.", "structure": {"cell": {"a": 4.697, "b": 6.998, "c": 7.218, "alpha": 105.32, "beta": 103.42, "gamma": 90.5}, "sites": [["Sn", "1a", 0, 0, 0], ["Sn", "1a", 0.3491, 0.6933, 0.597], ["P", "1a", 0.5954, 0.5394, 0.0864], ["P", "1a", 0.887, 0.158, 0.5167], ["F", "1a", 0.0279, 0.9495, 0.4279], ["F", "1a", 0.0847, 0.1621, 0.7375], ["F", "1a", 0.1533, 0.2774, 0.4795], ["F", "1a", 0.3365, 0.4197, 0.1269], ["F", "1a", 0.3923, 0.5331, 0.8649], ["F", "1a", 0.4656, 0.7466, 0.1751], ["F", "1a", 0.5396, 0.9243, 0.868], ["F", "1a", 0.627, 0.0338, 0.5547], ["F", "1a", 0.6955, 0.1438, 0.2962], ["F", "1a", 0.7233, 0.3342, 0.9894], ["F", "1a", 0.7583, 0.3624, 0.6064], ["F", "1a", 0.8007, 0.5497, 0.301], ["F", "1a", 0.8573, 0.6612, 0.0399], ["F", "1a", 0.986, 0.7701, 0.7274]], "relaxed_in": "r²SCAN+rVV10", "starting_structure": "a guess, made by putting other elements into another crystal's structure, and relaxing or resizing it with learned potentials"}, "values": {"host_band_gap_eV": 6.24, "stable_charges": [2, 0], "transition_levels": [{"charges": "+2/0", "above_valence_band_eV": 1.42, "below_conduction_band_eV": 4.82}]}, "ground_state": {"method": "r²SCAN+rVV10", "program": "our DFT code", "energy_above_hull_meV_per_atom": 0, "magnetic_order": "none"}, "notes_on_the_results": {"notes": ["Charges from +2 to −2 were calculated, in a supercell of 90 atoms whose images lie 10.4 Å apart. There, at one mean-value k-point, away from Γ, VASP relaxed 18 defect structures with PBEsol, and then, with r²SCAN+rVV10, the best at each charge that the defect held. A relaxation stops, often at its first step in the second functional, once it is predicted to gain under 4 meV more in the first or 8 meV in the second, and that gain is counted. One that runs out of steps may have up to 50 meV left. The size correction (after Kumagai and Oba) uses a static permittivity of 10.9 to 17.9 by axis. Of three sites it is on the one that is lowest at a charge of 0, by 0.35 and 0.45 eV in PBEsol. Its other charges were started only there, and on another site its levels may differ. Of the 14 sites that F has, only three were calculated.", "VASP then ran HSE06 on three of the defect's structures and on the perfect cell, with the atoms held. Those are the states that were stable in r²SCAN or might become so, and the hybrid hasn't tested any other charge. The valence-band top is the perfect cell's highest level, moved by r²SCAN's step from its k-point to the true top, and the gap of 6.2 eV is HSE06's by our DFT code. These values leave out spin–orbit coupling, which narrows the ground state's gap by 0.05 eV.", "As the Fermi level rises through the gap, the defect's charge goes from +2 to 0. (+2/0) lies 1.42 eV above the valence-band top and 4.82 eV below the conduction-band bottom. It takes more than one electron at once (negative U), and there the charge +1 lies 0.39 eV higher. No negative state was found to be stable in the gap.", "Counting from the valence-band top, the study from r²SCAN+rVV10's energies, in the same gap, has (+2/+1) unsettled at 1.03 eV; (+1/0) at 1.91 eV. That study's energy at a charge of +1 isn't plain r²SCAN's, whose self-interaction tends to spread a carrier. The trapped hole's energy is taken from its orbital, as calculated in the same structure without that carrier.", "At a charge of 0, it has 3 Sn at 2.55 to 2.88 Å and 9 F at 2.81 to 3.05 Å, where F had 3 Sn at 2.15 to 2.91 Å and 9 F at 2.65 to 2.98 Å, and lies 0.3 Å off the site. At a charge of +2, it has 1 Sn at 2.26 Å and 1 F at 2.61 Å, where F had 2 Sn at 2.15 to 2.18 Å (of which 2 Sn are now 3.16 to 3.73 Å away), and lies 1.3 Å off the site, and 2 Sn atoms have moved 0.6 to 0.8 Å away from the defect's site.", "With self-interaction taken out, the study in r²SCAN traps a hole 1.91 eV from the valence-band top, at a charge of +1. Methods can differ by half an eV or more on such a carrier, even on one structure.", "At a charge of +2 at least one starting structure didn't settle, or rearranged the whole cell, and is left out.", "In the study in r²SCAN, the last hole at a charge of +2 is bound hardly more deeply, if at all, than one that traps itself in the perfect crystal, which gains 1.52 eV with its self-interaction avoided. So it may belong or pass to the host, and that charge may not be stable. HSE06 often makes so wide a gap too narrow, by a few tenths of an eV or, in the widest, by over 2 eV, so levels may lie further from one edge or both than is given, and one just inside the true gap may be missed."]}, "run_times": {"this_property": ["Our DFT code, r²SCAN single point (18 atoms, 45 k-points): 16 s on 4 vCPUs (AMD EPYC).", "Our DFT code, r²SCAN single point (18 atoms, 200 k-points): 14 s on 16 vCPUs (AMD EPYC).", "Our DFT code, r²SCAN single point with band energies, 3 runs (18 atoms, 45 k-points): from 6 s (bands at 30 k-points) to 20 s (bands at 170 k-points) on 16 vCPUs, summing to 37 s.", "Our DFT code, HSE06 single point with band energies (18 atoms, 36 k-points, bands at 2 k-points): 2.1 min on 16 vCPUs (Intel Xeon).", "Our DFT code, r²SCAN single point with band energies (18 atoms, 96 k-points, bands at 4 k-points): 6 s on 16 vCPUs (AMD EPYC).", "Our DFT code, r²SCAN DFPT Γ-point phonons, permittivity and Born charges with their ground state (18 atoms, 45 k-points, further k-points of its own for the field's response): 96 s on 16 vCPUs (Intel Xeon).", "pydefect, finite-size charge corrections, 23 runs: 2 to 4 s each on 4 vCPUs, summing to 60 s.", "Its runs, timed or not, include those on the perfect crystal, and the semilocal search for the defect's structures."]}}